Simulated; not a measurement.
{"formula": "Ni3Sn4", "space_group": "C2/m", "property": "dilute substitutional solute", "of": {"solute": "Ag"}, "method": {"name": "r²SCAN supercell, relaxed in a fixed cell and corrected for its strain", "program": "dft", "known_error": "In pure non-magnetic metals, plain r²SCAN missed 22 measured heats of solution by 0.13 eV on average and up to 0.5, 32 changes of volume by 0.6 Å³ and up to 3.8, with transition metals' the worst, and 18 bindings with a vacancy by 0.07 eV and up to 0.2, and all three heats at saturation were 0.3 to 0.7 eV too high; no compound was checked."}, "notes": ["One atom of Ag took the place of one of Ni or Sn in a supercell of 56 atoms that repeats every 9.6 Å, and the atoms were relaxed in the fixed cell. Each of four unlike sites was calculated.", "No site between the atoms was calculated. Each relaxation kept its starting symmetry, so a lower form with less would have been missed. Zero-point motion and the entropy of vibrations are left out.", "An element's sites are numbered in the order in which the structure lists them.", "The values leave out spin–orbit coupling.", "The remaining notes are on the crystal's structure and ground state.", "r²SCAN puts grey tin, the reference for Sn, about 0.1 eV per atom too far below white tin, the metal (against the real difference in Mehl et al., arXiv:2010.07168). So a metal's formation energy can be about 0.1 eV too high for each Sn atom, as our fit to measured intermetallics also finds, with a wide scatter. That changes its energy above the hull only where elemental Sn is a competing phase."], "caution": "Some of these results are doubtful; see the notes after them.", "values": {"replaces": "Ni", "site": ["Ni", "2a", 0, 0, 0], "heat_of_solution_from_its_element_eV": 0.55, "chemical_potential_of_the_replaced_atom_for_that_heat_from_its_element_eV": -0.42, "heat_of_solution_at_saturation_eV": 0.55, "change_of_volume_Å3_per_solute_atom": 12.0}, "structure": {"cell": {"a": 12.181, "b": 4.06, "c": 5.2, "beta": 105.09}, "sites": [["Ni", "2a", 0, 0, 0], ["Ni", "4i", 0.2154, 0, 0.3362], ["Sn", "4i", 0.1722, 0, 0.8126], ["Sn", "4i", 0.4274, 0, 0.6864]], "relaxed_in": "r²SCAN", "starting_structure": "a measured one from the Crystallography Open Database"}, "ground_state": {"method": "r²SCAN", "program": "dft", "energy_above_hull_meV_per_atom": 7, "magnetic_order": "none"}, "notes_on_the_results": {"notes": ["Its heat of solution on Ni1 is 0.55 eV, counted from fcc Ag (space group Fm-3m). That is for the growth of the host that favours the solute most, with a chemical potential, counted from the element at 0 K, of −0.42 eV for Ni, in equilibrium with elemental Sn. It would be 0.68 eV on Ni2, 0.85 eV on Sn1 and 1.01 eV on Sn2, in the growth that favours each. None of the compounds of Ag that were calculated would form first in that growth, so the heat at saturation is the same. The higher that is, the less dissolves.", "Relaxing moves the nearest atoms: 6 Sn by 0.16 Å outwards on average; 2 Ni by 0.01 Å outwards on average. By the cell's stress and the host's bulk modulus, each atom of Ag would swell the crystal by 12.0 Å³, or 68% of a mean atom's volume. For the fixed cell's strain, 0.03 eV has been taken off its energy there. For so large a misfit, larger cells changed the heats by up to 0.2 eV in our tests. The Ag has next to no moment."]}, "run_times": {"this_property": ["Choice of a supercell: 3 s on 16 vCPUs (AMD EPYC).", "r²SCAN single point, 11 runs: from 24 s (7 atoms, 1,440 k-points) to 4.6 min (56 atoms, 180 k-points) on 16 vCPUs (AMD EPYC), summing to 23 min.", "r²SCAN relaxation in a fixed cell, 8 runs (56 atoms, 18 k-points): from 35 s (4 steps) to 76 s (5 steps) on 16 vCPUs (AMD EPYC), summing to 7.8 min.", "Together these used 8.2 vCPU-hours.", "Its runs, timed or not, include those on the perfect crystal, but not any shared ones behind its elements' energies and its competing phases."]}}